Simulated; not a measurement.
{"formula": "KNaY2F8", "space_group": "Pmmm", "property": "relaxed structure and formation energy", "method": {"name": "r²SCAN", "program": "dft", "known_error": "On oxides and halides in our tests, it missed measured formation enthalpies by 0.07 eV per atom and volumes by 1% on average. Its competing phases and elements may have used any of our builds. Put on one zero, their energies agreed within 0.13 meV per atom in nine of ten, but about one magnetic run in fifty ended in another state."}, "notes": ["A learned potential took the relaxation's first steps, and DFT finished it. No distortion of lower symmetry was looked for, except any that an order of spins or orbitals brings, so the crystal may be unstable against one.", "The hull is built from a list of measured and predicted phases of these elements, in the same method. Most of those were relaxed by a learned potential and then loosely by DFT, which in a few left the potential's cell as it was.", "In our tests the cohesive energies of 22 transition metals missed by 0.4 eV per atom on average, and a compound carries its elements' errors in proportion.", "A label such as F1 counts that element's sites, in the structure's order.", "The formation energy is relative to bcc K, bcc Na, hcp Y (ferromagnetic in r²SCAN, unlike the real metal; the moments lower that metal by about 40 meV per Y atom) and F₂ molecules.", "Our list of phases has no other structure of this formula, so none was compared.", "The gap of a halide in r²SCAN is typically 25 to 35% too narrow, by our tests."], "values": {"formation_energy_eV_per_atom": -3.98, "energy_above_hull_meV_per_atom": 37, "cohesive_energy_eV_per_atom": 5.41, "band_gap_eV": 7.52, "gap_is_direct": false, "least_direct_gap_eV": 7.85, "density_g_per_cm3": 3.82, "volume_Å3_per_atom": 14.19, "magnetic_order": "none", "dimensions_of_bonding": 3, "is_polar": false, "nearest_neighbours_Å": {"Y–F": 2.28, "Na–F": 2.46, "K–F": 2.55}, "neighbours": {"K": "8 F (4 at 2.55 and 4 at 2.58 Å) [KF₈ cube]", "Na": "8 F (4 at 2.46 and 4 at 2.50 Å) [distorted NaF₈ cube]", "Y": "8 F (2 at 2.28 and 6 at 2.29 Å) [YF₈ cube]", "F1": "2 Y at 2.29 Å (116° apart) and 2 K at 2.55 Å", "F2": "2 Y at 2.28 Å and 2 Na at 2.50 Å", "F3": "2 Y at 2.29 Å, 1 Na at 2.46 Å and 1 K at 2.58 Å"}, "shortest_distances_of_other_pairs_Å": {"Y–Y": 3.75, "K–Na": 3.82, "K–K": 3.83, "Na–Na": 3.83, "Na–Y": 3.96, "K–Y": 3.99}, "lowest_mixture_of_other_formulas": [{"formula": "KYF4", "space_group": "Pnma", "share_of_atoms": 0.5, "formation_energy_eV_per_atom": -4.022, "structure_is_by_analogy": true}, {"formula": "NaYF4", "space_group": "P3", "share_of_atoms": 0.5, "formation_energy_eV_per_atom": -4.011, "structure_is_from": "the Materials Project"}], "energy_above_that_mixture_meV_per_atom": 37}, "structure": {"cell": {"a": 3.829, "b": 5.823, "c": 7.636}, "sites": [["K", "1a", 0, 0, 0], ["Na", "1c", 0, 0, 0.5], ["Y", "2t", 0.5, 0.5, 0.2544], ["F", "2o", 0.5, 0.2904, 0], ["F", "2p", 0.5, 0.2759, 0.5], ["F", "4u", 0, 0.2833, 0.2605]], "relaxed_in": "r²SCAN", "before_relaxation": {"source": "a calculated one from the Alexandria database", "space_group": "Pmmm", "cell": {"a": 3.878, "b": 5.923, "c": 7.734}, "sites": [["K", "1a", 0, 0, 0], ["Na", "1c", 0, 0, 0.5], ["Y", "2t", 0.5, 0.5, 0.2543], ["F", "2o", 0.5, 0.2914, 0], ["F", "2p", 0.5, 0.2775, 0.5], ["F", "4u", 0, 0.2848, 0.2599]]}}, "notes_on_the_results": {"notes": ["Through its 8 F, Na shares edges with 2 Na and 8 Y. Through its 8 F, Y shares edges with 4 Na and 4 Y. That count leaves out K.", "No moments survive from a start with parallel spins.", "The band gap is indirect, from the zone-boundary point k = (0.5, 0, 0) to Γ. The least direct gap lies at the zone-boundary point k = (0.5, 0, 0). Here k is in the reciprocal axes of the conventional cell."]}, "run_times": {"relaxation_and_ground_state": ["The learned potential PET-MAD, first guess at the structure, which DFT may not use (12 atoms): 11 s on 4 vCPUs (AMD EPYC).", "r²SCAN single point, 2 runs (12 atoms): 13 s (48 k-points, spin-polarised) and 13 s (240 k-points) on 4 vCPUs (Intel Xeon).", "r²SCAN relaxation (12 atoms, 48 k-points, 5 steps): 18 s on 4 vCPUs (Intel Xeon).", "r²SCAN single point with band energies, 2 runs (12 atoms, 48 k-points): 6 s (bands at 8 k-points) and 21 s (bands at 87 k-points) on 4 vCPUs (Intel Xeon).", "Together these used 5.5 vCPU-minutes."]}}